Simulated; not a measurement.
{"material": "amorphous Hf₀.₇Ti₀.₃O₁.₄₅N₀.₃₆ on monolayer WSe₂", "family": "amorphous insulators on monolayer channels", "design": {"channel": "WSe2", "host": "Hf", "guest": "Ti", "share": 0.3, "nitrogen": 0.2}, "what": "one periodic stack of amorphous Hf₀.₇Ti₀.₃O₁.₄₅N₀.₃₆ and monolayer WSe₂, with two interfaces", "formula": "Hf30Ti13W12H8N16O66Se24", "method": "A stack is periodic, with one perfect trigonal prismatic sheet of 12 formula units between the two faces of a film of the insulator. The film was melted and quenched alone by the learned potential PET-MAD, with every mass set to 25 u, and four hydrogens on each face, which extra anions balance (two H₂O in an oxide). Restraints kept it within 21 Å, the anions apart, and each hydrogen on an anion near its face. That potential, with D3's dispersion, laid the sheet on the film and set the stack's height. Then r²SCAN+rVV10 relaxed its atoms for up to about eight steps at Γ, and r²SCAN at one other k-point lined up the sheet and the film's middle by the potentials at their atoms. The insulator's edges are medians over 6 cells of the glass alone, which PET-MAD quenched and r²SCAN relaxed. They are from PBE0 with 1/ε∞ of exact exchange, in one snapshot of PET-MAD's zero-point and 300 K vibrations. The sheet is cut from the 2H crystal, as r²SCAN+rVV10 relaxes that. Its edges are the free sheet's in HSE06, each moved as spin–orbit coupling moves r²SCAN's. The code is our DFT code, but for the crystal, the spin–orbit shifts and the glass's ε∞, which are VASP's.", "check_against_measurements": {"summary": "This method failed its check, against 20 barriers for holes by photoemission on MoS₂ and WS₂ of one or more layers. A change of insulator was 1.31 eV off (root mean square), where 0.5 was allowed and predicting no change gives 1.28. The values were 1.0 eV off, and the worst, one each of TiO₂ and ZnO, 2.5 eV. Three changes of channel on silica were 0.95 eV off, against 0.57. Six conduction edges by internal photoemission were from 0.4 eV too low to 1.4 eV too high. These figures are from before hydrogen was tethered to the anions in the melt. The channel's gap, which the barrier for electrons subtracts, is unchecked, as are the density, the permittivity and the bonds.", "properties": {}}, "caveats": ["The barriers rest on the dipoles of the film's faces, which the potential and the assumed amount of hydrogen set, and the standard errors leave that out. The potential feels no long-range field, and nothing keeps a film unpolarised. So a stack's barriers are for the film's middle, between faces whose own can differ by 2 eV. An insulator that is grown on a sheet may meet it quite differently, and its screening of the sheet's gap isn't included.", "A stack has a gap if r²SCAN gives it over 0.3 eV at its one k-point. The others are averaged in, and the mean is unsound if they are the majority.", "By our own rule, a cell is partly crystallised if its cations' strongest Bragg peak is over half a perfect crystal's. Glassy ones have 0.15 to 0.4 of it, and some lie between.", "The hybrid's gaps of these glasses can miss those of real films by about 2 eV either way. Silica's is 9.9 eV against a measured 8.9 (Afanas'ev and Stesmans, 2000).", "The quick quench leaves defects in some films, such as molecules of water, or silicon with under four anions."], "this_stack": {"electron_barrier_ev": 0.843, "hole_barrier_ev": 1.488, "r2scan_gap_at_one_k_point_ev": 1.732}, "mean_of_all_stacks": {"electron_barrier_ev": 0.679, "hole_barrier_ev": 1.654, "percent_with_a_gap": 100.0}, "partly_crystallised": false, "strongest_bragg_peak_of_the_cations": 0.281, "closest_pair_across_without_hydrogen": {"atoms": "Se–O", "angstrom": 2.83}, "hydrogens_on_no_anion": 0, "oxygens_with_two_or_more_hydrogens": 0, "quench_ps": 13.8, "structure_from_learned_potential": {"lattice_angstrom": [[11.424, 0.0, 0.0], [-5.712, 9.894, 0.0], [0.0, 0.0, 23.228]], "sites_fractional": [["W", 0.1294, 0.6594, 0.0604], ["Se", 0.7955, 0.325, 0.988], ["Se", 0.7951, 0.324, 0.1314], ["W", 0.2971, 0.9916, 0.0605], ["Se", 0.9629, 0.659, 0.9892], ["Se", 0.9623, 0.6575, 0.1322], ["W", 0.128, 0.158, 0.0602], ["Se", 0.7983, 0.8256, 0.9894], ["Se", 0.795, 0.8246, 0.1331], ["W", 0.2972, 0.4912, 0.06], ["Se", 0.9622, 0.1566, 0.9879], ["Se", 0.962, 0.1581, 0.1321], ["W", 0.4635, 0.8254, 0.0601], ["Se", 0.1293, 0.4912, 0.9885], ["Se", 0.1277, 0.4885, 0.1296], ["W", 0.4628, 0.3243, 0.06], ["Se", 0.1283, 0.9895, 0.9902], ["Se", 0.131, 0.9938, 0.1322], ["W", 0.6311, 0.659, 0.0602], ["Se", 0.2955, 0.3239, 0.9886], ["Se", 0.2959, 0.3242, 0.1314], ["W", 0.7966, 0.9914, 0.0606], ["Se", 0.4637, 0.6583, 0.9886], ["Se", 0.4649, 0.6585, 0.1306], ["W", 0.6298, 0.1578, 0.0596], ["Se", 0.2962, 0.8248, 0.9886], ["Se", 0.2968, 0.8254, 0.1318], ["W", 0.7962, 0.4915, 0.0604], ["Se", 0.4622, 0.1571, 0.9885], ["Se", 0.4642, 0.1589, 0.1309], ["W", 0.962, 0.8245, 0.0618], ["Se", 0.6302, 0.492, 0.9889], ["Se", 0.6289, 0.4913, 0.1315], ["W", 0.9602, 0.3219, 0.0595], ["Se", 0.6303, 0.9908, 0.9883], ["Se", 0.6295, 0.9923, 0.1317], ["Ti", 0.8037, 0.9825, 0.2861], ["Ti", 0.3107, 0.4317, 0.5871], ["Hf", 0.4738, 0.4474, 0.7027], ["Hf", 0.1515, 0.7974, 0.7142], ["O", 0.6287, 0.5391, 0.3775], ["N", 0.287, 0.2322, 0.4726], ["O", 0.7439, 0.1853, 0.7525], ["N", 0.0537, 0.7082, 0.3331], ["Hf", 0.7095, 0.8268, 0.6676], ["Hf", 0.264, 0.1306, 0.6607], ["Hf", 0.819, 0.6196, 0.7674], ["O", 0.9911, 0.5017, 0.2459], ["O", 0.4856, 0.323, 0.8724], ["Hf", 0.4717, 0.0407, 0.6014], ["O", 0.6866, 0.4206, 0.2647], ["O", 0.4133, 0.6603, 0.4971], ["O", 0.379, 0.8493, 0.3191], ["Ti", 0.445, 0.761, 0.5685], ["Hf", 0.7712, 0.3759, 0.5449], ["N", 0.2187, 0.5578, 0.3339], ["N", 0.3189, 0.4357, 0.41], ["O", 0.8592, 0.4731, 0.7354], ["O", 0.5647, 0.8257, 0.726], ["Ti", 0.8986, 0.5568, 0.2944], ["O", 0.9257, 0.5328, 0.4828], ["N", 0.1823, 0.0707, 0.8488], ["O", 0.4611, 0.2893, 0.378], ["O", 0.8553, 0.8267, 0.5259], ["O", 0.8331, 0.0266, 0.6796], ["O", 0.0287, 0.2822, 0.3951], ["Ti", 0.1478, 0.4993, 0.2535], ["O", 0.418, 0.8471, 0.6341], ["O", 0.1883, 0.9142, 0.646], ["O", 0.0021, 0.6742, 0.6471], ["O", 0.5142, 0.1558, 0.7855], ["Hf", 0.9753, 0.8458, 0.3282], ["O", 0.4906, 0.7107, 0.3813], ["Ti", 0.1872, 0.3676, 0.353], ["O", 0.7873, 0.2514, 0.4664], ["O", 0.1028, 0.9674, 0.3963], ["O", 0.3819, 0.2576, 0.2554], ["O", 0.6443, 0.7198, 0.8701], ["O", 0.1483, 0.3359, 0.2655], ["O", 0.8454, 0.6839, 0.2815], ["Hf", 0.834, 0.2588, 0.3833], ["O", 0.5259, 0.1309, 0.2615], ["O", 0.6157, 0.1776, 0.5478], ["O", 0.7606, 0.3532, 0.6377], ["O", 0.3395, 0.8439, 0.7452], ["Hf", 0.2956, 0.1243, 0.4078], ["N", 0.3326, 0.5947, 0.6116], ["Ti", 0.3244, 0.6008, 0.4338], ["Hf", 0.5844, 0.0705, 0.472], ["O", 0.1534, 0.6141, 0.7051], ["O", 0.8611, 0.1034, 0.5698], ["O", 0.1551, 0.468, 0.4761], ["Ti", 0.2119, 0.7214, 0.3528], ["N", 0.1732, 0.97, 0.2763], ["Hf", 0.6815, 0.841, 0.8056], ["O", 0.3007, 0.6402, 0.2291], ["N", 0.8739, 0.7449, 0.4143], ["N", 0.3791, 0.0169, 0.4404], ["O", 0.4684, 0.2691, 0.6837], ["O", 0.356, 0.532, 0.7314], ["O", 0.7773, 0.5765, 0.8496], ["O", 0.5596, 0.0954, 0.6783], ["Hf", 0.1809, 0.1659, 0.2609], ["Ti", 0.0792, 0.5496, 0.518], ["Hf", 0.0598, 0.9916, 0.7796], ["O", 0.8762, 0.9974, 0.8014], ["N", 0.2794, 0.3288, 0.6532], ["O", 0.2464, 0.0418, 0.7417], ["O", 0.6459, 0.3932, 0.4719], ["Hf", 0.5311, 0.9982, 0.7573], ["Hf", 0.4368, 0.6921, 0.2942], ["N", 0.0081, 0.7927, 0.7666], ["Hf", 0.3535, 0.6881, 0.6934], ["O", 0.2389, 0.721, 0.4323], ["O", 0.8381, 0.7794, 0.6317], ["O", 0.9755, 0.0105, 0.2664], ["Hf", 0.4778, 0.4127, 0.459], ["N", 0.8409, 0.4348, 0.3601], ["O", 0.9687, 0.4377, 0.5756], ["Hf", 0.6573, 0.295, 0.714], ["O", 0.599, 0.9491, 0.8259], ["Hf", 0.5211, 0.4047, 0.3057], ["N", 0.084, 0.1441, 0.7182], ["Hf", 0.6737, 0.7246, 0.4027], ["O", 0.4666, 0.4565, 0.5463], ["Hf", 0.013, 0.1692, 0.6283], ["Hf", 0.8006, 0.5339, 0.4233], ["N", 0.4409, 0.9146, 0.5272], ["Ti", 0.1901, 0.3358, 0.7375], ["Hf", 0.3689, 0.1916, 0.8122], ["Hf", 0.9662, 0.4817, 0.6643], ["O", 0.473, 0.5428, 0.2848], ["O", 0.6238, 0.1137, 0.3852], ["O", 0.1323, 0.2995, 0.5588], ["Ti", 0.2794, 0.8685, 0.4876], ["O", 0.6068, 0.8718, 0.273], ["O", 0.2032, 0.2063, 0.3428], ["O", 0.7338, 0.7386, 0.746], ["O", 0.0053, 0.3179, 0.6802], ["O", 0.6236, 0.6293, 0.4774], ["O", 0.5798, 0.5996, 0.6479], ["O", 0.6815, 0.957, 0.4689], ["O", 0.1091, 0.8764, 0.5108], ["O", 0.3573, 0.116, 0.5909], ["O", 0.3349, 0.3237, 0.7716], ["O", 0.9754, 0.0558, 0.4736], ["O", 0.8015, 0.8806, 0.3482], ["O", 0.0748, 0.0367, 0.6087], ["Hf", 0.5704, 0.0224, 0.3101], ["N", 0.7899, 0.1243, 0.3084], ["Ti", 0.7872, 0.9558, 0.5271], ["Hf", 0.9039, 0.1632, 0.7509], ["O", 0.0655, 0.3156, 0.7904], ["O", 0.6305, 0.455, 0.7465], ["Hf", 0.1229, 0.2579, 0.4746], ["Ti", 0.9883, 0.8952, 0.4626], ["O", 0.7638, 0.5407, 0.566], ["N", 0.6367, 0.82, 0.5803], ["O", 0.1868, 0.7095, 0.5457], ["Hf", 0.0176, 0.8336, 0.5959], ["Hf", 0.6657, 0.6384, 0.5656], ["H", 0.1494, 0.9181, 0.2382], ["H", 0.2573, 0.9675, 0.289], ["H", 0.4578, 0.1572, 0.2537], ["H", 0.6703, 0.3301, 0.2563], ["H", 0.1533, 0.0763, 0.8894], ["H", 0.699, 0.4886, 0.8573], ["H", 0.6873, 0.6644, 0.8715], ["H", 0.4602, 0.3814, 0.8911]]}, "structure_after_r2scan": {"lattice_angstrom": [[11.424, 0.0, 0.0], [-5.712, 9.894, 0.0], [0.0, 0.0, 23.228]], "sites_fractional": [["W", 0.1226, 0.6655, 0.0613], ["Se", 0.7886, 0.3313, 0.9877], ["Se", 0.7881, 0.3298, 0.1324], ["W", 0.2906, 0.9976, 0.0607], ["Se", 0.9565, 0.6652, 0.9892], ["Se", 0.9551, 0.6632, 0.1336], ["W", 0.1218, 0.1655, 0.0603], ["Se", 0.7921, 0.8321, 0.9886], ["Se", 0.7876, 0.8304, 0.1333], ["W", 0.2912, 0.4976, 0.06], ["Se", 0.955, 0.1632, 0.9878], ["Se", 0.9546, 0.1641, 0.1325], ["W", 0.4553, 0.8303, 0.0603], ["Se", 0.1225, 0.4982, 0.9889], ["Se", 0.1218, 0.4939, 0.1302], ["W", 0.4554, 0.3299, 0.0596], ["Se", 0.1214, 0.996, 0.9904], ["Se", 0.124, 0.0002, 0.1324], ["W", 0.6242, 0.6653, 0.0595], ["Se", 0.2887, 0.3303, 0.9878], ["Se", 0.29, 0.3306, 0.1321], ["W", 0.7895, 0.9971, 0.0605], ["Se", 0.4567, 0.6648, 0.9877], ["Se", 0.4595, 0.6648, 0.131], ["W", 0.6225, 0.1647, 0.0598], ["Se", 0.2886, 0.8304, 0.9885], ["Se", 0.2901, 0.8319, 0.1331], ["W", 0.7899, 0.4974, 0.0607], ["Se", 0.455, 0.1625, 0.9878], ["Se", 0.4569, 0.1655, 0.1317], ["W", 0.9547, 0.8299, 0.062], ["Se", 0.6237, 0.4977, 0.9884], ["Se", 0.6218, 0.4974, 0.1317], ["W", 0.9533, 0.3286, 0.0598], ["Se", 0.6225, 0.9969, 0.9883], ["Se", 0.6222, 0.9983, 0.1319], ["Ti", 0.8054, 0.9862, 0.2849], ["Ti", 0.3121, 0.4195, 0.5852], ["Hf", 0.4725, 0.4359, 0.7022], ["Hf", 0.146, 0.7806, 0.715], ["O", 0.6238, 0.5467, 0.3813], ["N", 0.2929, 0.2428, 0.4728], ["O", 0.7424, 0.1741, 0.7523], ["N", 0.0559, 0.7132, 0.335], ["Hf", 0.7081, 0.8159, 0.6697], ["Hf", 0.2627, 0.1179, 0.6618], ["Hf", 0.816, 0.6076, 0.7679], ["O", 0.9935, 0.5038, 0.2474], ["O", 0.4818, 0.3229, 0.872], ["Hf", 0.4807, 0.0322, 0.6017], ["O", 0.6939, 0.4282, 0.2632], ["O", 0.4245, 0.6552, 0.4939], ["O", 0.3864, 0.8579, 0.3183], ["Ti", 0.4402, 0.7488, 0.5665], ["Hf", 0.7726, 0.3739, 0.5428], ["N", 0.2221, 0.5646, 0.3339], ["N", 0.3171, 0.4386, 0.408], ["O", 0.8573, 0.4633, 0.7343], ["O", 0.5638, 0.8169, 0.7274], ["Ti", 0.9022, 0.5607, 0.2965], ["O", 0.9301, 0.5407, 0.4809], ["N", 0.1792, 0.0641, 0.8496], ["O", 0.4654, 0.2964, 0.3775], ["O", 0.8662, 0.8301, 0.5301], ["O", 0.8332, 0.0167, 0.6778], ["O", 0.0258, 0.2908, 0.3941], ["Ti", 0.1524, 0.5068, 0.2538], ["O", 0.4158, 0.8356, 0.6323], ["O", 0.1741, 0.9043, 0.6515], ["O", 0.0033, 0.6629, 0.646], ["O", 0.5107, 0.1452, 0.7862], ["Hf", 0.9748, 0.8502, 0.3299], ["O", 0.4931, 0.7154, 0.3793], ["Ti", 0.1846, 0.3729, 0.3522], ["O", 0.7899, 0.2481, 0.4669], ["O", 0.1164, 0.9645, 0.3977], ["O", 0.3859, 0.2699, 0.2607], ["O", 0.6433, 0.7089, 0.8713], ["O", 0.1537, 0.3428, 0.2657], ["O", 0.8462, 0.6861, 0.2855], ["Hf", 0.8315, 0.2648, 0.383], ["O", 0.5368, 0.1453, 0.2593], ["O", 0.613, 0.1779, 0.5465], ["O", 0.7588, 0.3433, 0.6365], ["O", 0.3378, 0.8331, 0.7443], ["Hf", 0.3014, 0.1343, 0.4086], ["N", 0.3376, 0.5847, 0.6106], ["Ti", 0.3256, 0.6032, 0.432], ["Hf", 0.5821, 0.0743, 0.4711], ["O", 0.1528, 0.6001, 0.7036], ["O", 0.8587, 0.0931, 0.5674], ["O", 0.1578, 0.4741, 0.4749], ["Ti", 0.217, 0.7295, 0.3517], ["N", 0.1765, 0.9762, 0.2788], ["Hf", 0.6805, 0.8319, 0.8074], ["O", 0.3046, 0.6486, 0.2289], ["N", 0.8756, 0.7626, 0.4155], ["N", 0.3867, 0.0309, 0.4462], ["O", 0.469, 0.2589, 0.681], ["O", 0.3547, 0.5211, 0.7299], ["O", 0.7755, 0.5659, 0.8501], ["O", 0.5592, 0.0834, 0.6797], ["Hf", 0.1855, 0.1727, 0.2648], ["Ti", 0.0799, 0.5519, 0.5171], ["Hf", 0.0592, 0.9817, 0.7797], ["O", 0.8752, 0.9878, 0.8002], ["N", 0.2795, 0.3179, 0.6512], ["O", 0.2468, 0.036, 0.7445], ["O", 0.651, 0.3965, 0.4715], ["Hf", 0.5287, 0.9883, 0.7591], ["Hf", 0.446, 0.7005, 0.2921], ["N", 0.0059, 0.7812, 0.7674], ["Hf", 0.3534, 0.6784, 0.6929], ["O", 0.2504, 0.7336, 0.4303], ["O", 0.838, 0.7711, 0.6343], ["O", 0.9781, 0.015, 0.267], ["Hf", 0.4884, 0.4243, 0.4559], ["N", 0.8366, 0.4422, 0.3626], ["O", 0.9698, 0.4352, 0.5736], ["Hf", 0.6567, 0.2845, 0.7134], ["O", 0.5972, 0.9389, 0.8276], ["Hf", 0.5365, 0.4229, 0.3073], ["N", 0.0844, 0.1347, 0.7165], ["Hf", 0.6765, 0.7606, 0.4135], ["O", 0.4748, 0.4552, 0.5467], ["Hf", 0.0132, 0.1616, 0.6252], ["Hf", 0.8002, 0.5509, 0.4245], ["N", 0.4533, 0.9127, 0.5242], ["Ti", 0.1889, 0.3253, 0.7369], ["Hf", 0.3672, 0.1841, 0.8138], ["Hf", 0.9641, 0.4704, 0.6631], ["O", 0.485, 0.5552, 0.2813], ["O", 0.6219, 0.113, 0.3841], ["O", 0.1302, 0.2965, 0.5569], ["Ti", 0.2853, 0.8735, 0.4894], ["O", 0.6105, 0.8812, 0.2678], ["O", 0.1953, 0.2054, 0.3467], ["O", 0.7316, 0.7284, 0.748], ["O", 0.0018, 0.3064, 0.6782], ["O", 0.6412, 0.6314, 0.4796], ["O", 0.5828, 0.5921, 0.6501], ["O", 0.689, 0.9216, 0.4619], ["O", 0.1115, 0.8664, 0.5131], ["O", 0.3498, 0.0852, 0.5924], ["O", 0.335, 0.313, 0.7702], ["O", 0.9886, 0.0609, 0.4707], ["O", 0.7947, 0.8794, 0.3459], ["O", 0.0768, 0.032, 0.6064], ["Hf", 0.5744, 0.0297, 0.3066], ["N", 0.7941, 0.1292, 0.3086], ["Ti", 0.7816, 0.937, 0.5305], ["Hf", 0.9027, 0.1519, 0.7491], ["O", 0.0634, 0.3053, 0.7884], ["O", 0.6274, 0.4427, 0.7469], ["Hf", 0.1248, 0.2608, 0.4721], ["Ti", 0.0011, 0.9031, 0.4634], ["O", 0.7747, 0.5416, 0.5665], ["N", 0.6354, 0.8101, 0.5813], ["O", 0.2047, 0.7075, 0.5448], ["Hf", 0.015, 0.8261, 0.5966], ["Hf", 0.6668, 0.6285, 0.5679], ["H", 0.1557, 0.9279, 0.2399], ["H", 0.2592, 0.9716, 0.2922], ["H", 0.4712, 0.1762, 0.253], ["H", 0.6736, 0.3365, 0.2544], ["H", 0.1482, 0.0836, 0.8875], ["H", 0.6992, 0.4772, 0.859], ["H", 0.6879, 0.6548, 0.8725], ["H", 0.4694, 0.3974, 0.8826]]}, "definitions": "The barrier for holes is the channel's valence edge less the insulator's, and that for electrons is the insulator's conduction edge less the channel's. By our own rule, the glass's valence edge passes over one filled level for every 20 anions, which in oxides usually puts it 0.2 to 0.7 eV under the highest, and with nitrogen can put it further. Its conduction edge passes over up to as many empty levels that are spread over fewer than ten atoms.", "run_times": ["r²SCAN and HSE06 on the channel in our DFT code, 2 runs (3 to 12 atoms): 24 to 45 s each on 16 vCPUs (AMD EPYC, Intel Xeon).", "melt, quench and vibrations of the glass with PET-MAD, 6 runs (104 atoms): 2,166 to 2,610 s each on 4 vCPUs (AMD EPYC).", "r²SCAN relaxation of the glass in our DFT code, 6 runs (104 atoms): 320 to 1,186 s each on 16 vCPUs (AMD EPYC, Intel Xeon).", "levels of the glass in our DFT code, once with HSE06 and twice with dielectric-dependent PBE0, 6 runs (104 atoms): 427 to 773 s each on 16 vCPUs (AMD EPYC, Intel Xeon).", "melt and quench of the film with PET-MAD, 16 runs (133 atoms): 2,144 to 3,457 s each on 4 vCPUs (AMD EPYC).", "relaxation of the sheet on the film with PET-MAD and D3, 16 runs (169 atoms): 366 to 717 s each on 4 vCPUs (AMD EPYC).", "r²SCAN+rVV10 relaxation of the stack in our DFT code, 16 runs (169 atoms): 132 to 255 s each on 16 vCPUs (AMD EPYC, Intel Xeon)."]}